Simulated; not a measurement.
{"formula": "Pu(HF2)F2", "space_group": "Cmcm", "property": "Bader charges", "method": {"name": "r²SCAN+U (U = 1 eV on Pu), with Bader's analysis of the density", "program": "our DFT code", "known_error": "In our tests on over 100 crystals, our DFT code's and VASP's mean charges of an element differed by 0.01 e in the median, and by about 0.3 e at most, in perchlorates, where our DFT code's match a calculation with all the electrons."}, "notes": ["A Bader charge is not an oxidation state: in a salt it's usually smaller, and in an alloy it also counts how the atoms share the space.", "Our own script averages the atoms' charges, and gives any maximum of the density on a bond between two like atoms of a non-metal or metalloid to those atoms.", "The values leave out spin–orbit coupling.", "The remaining notes are on the crystal's structure and ground state.", "r²SCAN+U can choose the wrong magnetic order, or give one to a crystal that really has none."], "caution": "The crystal's structure or ground state is in some doubt; see the notes after the results.", "structure": {"cell": {"a": 3.829, "b": 12.618, "c": 6.936}, "sites": [["Pu", "4c", 0, 0.219, 0.25], ["H", "4c", 0, 0.9496, 0.25], ["F", "4c", 0, 0.0366, 0.25], ["F", "4c", 0, 0.857, 0.25], ["F", "8f", 0, 0.3183, 0.5531]], "relaxed_in": "r²SCAN+U (U = 1 eV on Pu)", "starting_structure": "a calculated one from the Alexandria database"}, "values": {"mean_charges_e": {"Pu": 2.38, "H": 0.75, "F": -0.78}, "mean_basin_volumes_Å3": {"Pu": 17.3, "H": 0.9, "F": 15.0}}, "ground_state": {"method": "r²SCAN+U", "program": "our DFT code", "energy_above_hull_meV_per_atom": 54, "magnetic_order": "antiferromagnetic"}, "notes_on_the_results": {"notes": ["The basins leave out 7% of the cell, where the density is under 0.001 electrons per bohr³.", "The remaining notes are on the crystal's structure and ground state.", "The crystal's relaxation began in space group P2_1/m with 12 atoms in the primitive cell, and ended within 0.03 Å of the higher symmetry of space group Cmcm.", "The ground state's moments on plutonium are the spins alone, without the orbital moments that spin–orbit coupling brings. The real moments on plutonium, and their order, may be quite different, or they may vanish."]}, "run_times": {"this_property": ["Our DFT code, r²SCAN+U single point with Bader charges (24 atoms, 120 k-points, spin-polarised): 59 s on 16 vCPUs (Intel Xeon)."]}}